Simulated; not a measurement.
{"formula": "LaYO3", "space_group": "Pnma", "property": "vacancy", "of": {"defect": "La vacancy", "charge": 0}, "method": {"name": "r²SCAN supercell, relaxed in a fixed cell", "program": "dft", "known_error": "In 25 pure metals the vacancy's energy was 0.3 eV from the measured one on average and up to 1.1 eV off, and five vacancies other than O's in compounds with a gap were 0.2 to 1.1 eV too low; no alloy or metallic compound was checked, and of magnetic compounds only two oxides, whose O vacancies were 0.3 and 0.9 eV too high."}, "notes": ["Only the neutral defect was calculated, though in a crystal with a gap a charged one may cost less.", "The remaining notes are on the crystal's structure and ground state.", "The gap in r²SCAN is typically 20 to 30% too narrow, by our tests."], "structure": {"cell": {"a": 6.089, "b": 8.526, "c": 5.884}, "sites": [["La", "4c", 0.049, 0.25, 0.4843], ["Y", "4a", 0, 0, 0], ["O", "4c", 0.4405, 0.25, 0.6296], ["O", "8d", 0.1937, 0.569, 0.692]], "relaxed_in": "r²SCAN", "starting_structure": "a calculated one from the Materials Project"}, "values": {"formation_energy_with_its_atom_put_in_its_element_eV": null, "element_as": null, "change_of_net_moment_muB": null}, "ground_state": {"method": "r²SCAN", "program": "dft", "energy_above_hull_meV_per_atom": 16, "magnetic_order": "none"}, "notes_on_the_results": {"notes": ["Its energy isn't settled. One La lies 8.5 Å away, about as far as the supercell reaches, yet its bond to one O, which is 6.3 Å from the defect, goes from 2.79 to 3.08 Å. So the distortion may be that of the defect and its copies together, and a lone one's may differ. In a supercell of 80 atoms that repeats every 11.8 Å, the calculation gave 11.88 eV for the vacancy, against double hcp La (space group P6_3/mmc). The cell's net moment changed by 1.00 μB. A lone vacancy's energy in this crystal may be very different, so nothing here counts as a value. A learned potential (PET-OMat) gave DFT its first guess. Four further starting structures for DFT had a new bond between two of the vacancy's anions. Those gave no clearly lower form."]}, "run_times": {"this_property": ["The learned potential PET-OMat, relaxations of a supercell with a vacancy (79 atoms, 1 defect position): 42 s on 16 vCPUs (Intel Xeon).", "r²SCAN relaxation in a fixed cell, 15 runs (8 k-points): from 44 s (79 atoms, 7 steps) to 4.0 min (79 atoms, spin-polarised, 11 steps) on 16 vCPUs (AMD EPYC), summing to 29 min.", "r²SCAN single point, 17 runs (79 atoms, spin-polarised): from 46 s (8 k-points) to 1.7 min (16 k-points) on 16 vCPUs (AMD EPYC), summing to 17 min.", "r²SCAN single point, 2 runs (20 atoms): 13 s (32 k-points) and 17 s (64 k-points) on 4 vCPUs (AMD EPYC).", "Together these used 13 vCPU-hours.", "Its runs, timed or not, include those on the perfect crystal, but not any shared ones behind its element's energy."]}}